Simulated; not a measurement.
{"formula": "Tl3NpPu2Te6", "space_group": "C2/m", "property": "magnetic ordering temperature, exchange couplings and magnons", "method": {"name": "r²SCAN linear response, with a classical Monte Carlo", "program": "The DFT code and UppASD 6.0.2", "known_error": "Our tests had too few crystals with such spins to give its error."}, "notes": ["These values belong to the calculated collinear order, which may well not be the real one, and another order would have others.", "Because of the f moments of Np and Pu, none of the figures below is given as a value.", "The spins are turned slightly, with all the electrons free to relax, and the energy is mapped on E = −Σ J e·e over pairs of unit vectors, so a positive J favours parallel spins.", "The response is on a k-mesh of 48 points, with 252 empty bands and a smearing of 0.05 eV.", "The Curie–Weiss temperature is much rougher than an ordering temperature, and can have the wrong sign where couplings compete.", "The remaining notes are on the crystal's structure and ground state.", "A partly filled 5f shell has several states in r²SCAN, and a calculation can end in one that is up to 0.1 eV per atom above the lowest, with another gap and another ranking of the magnetic orders.", "The ground state's moments on neptunium and plutonium are the spins alone, without the orbital moments that spin–orbit coupling brings. The real moments on neptunium and plutonium, and their order, may be quite different, or they may vanish.", "With moments on an open 5f shell, the gap in r²SCAN+rVV10 was typically one to two thirds of HSE06's in our tests, both without spin–orbit coupling, which may narrow them.", "r²SCAN+rVV10 can choose the wrong magnetic order, or give one to a crystal that really has none."], "caution": "Some of these results are doubtful; see the notes after them.", "values": {"neel_temperature_K": null}, "structure": {"cell": {"a": 7.824, "b": 13.611, "c": 8.447, "beta": 108.11}, "sites": [["Tl", "2a", 0, 0, 0], ["Tl", "4g", 0, 0.3331, 0], ["Np", "2d", 0, 0.5, 0.5], ["Pu", "4h", 0, 0.1666, 0.5], ["Te", "4i", 0.2387, 0, 0.7195], ["Te", "8j", 0.2402, 0.3333, 0.7194]], "relaxed_in": "r²SCAN+rVV10", "starting_structure": "a calculated one from the Alexandria database"}, "ground_state": {"method": "r²SCAN+rVV10", "program": "dft", "energy_above_hull_meV_per_atom": 0, "magnetic_order": "antiferromagnetic"}, "notes_on_the_results": {"notes": ["In this calculation it is an insulator. Its spins are Np 3.95 and Pu 5.03 μB, with what they induce around them. Spin–orbit coupling is left out, and the functional describes the f moments of Np and Pu badly, so what follows may be far from the truth.", "The chief couplings in meV, each with the first atom's number of such neighbours and how their spins lie: Np–Pu +6.25 (2 at 4.52 Å, parallel), +4.15 (2 at 4.52 Å, opposed), +2.94 (2 at 4.54 Å, parallel); Pu–Pu +2.79 (1 at 4.53 Å, parallel), −1.78 (2 at 4.53 Å, opposed), −0.06 (4 at 8.44 Å, 75% opposed). They are chosen by strength, number and nearness, and the strongest left out is Pu–Pu −0.55 (3 at 13.18 Å, parallel), −0.10 (1 at 13.18 Å, parallel).", "All of one atom's couplings add up to: Np +9.18, Pu +10.8 meV. In such a sum each counts as positive where it favours this order. The model fades them out between 7 and 14 Å, and each sum is of the faded ones, though the chief couplings are given whole. Pairs that the crystal's symmetry relates have different couplings in this order, which no Heisenberg model on a rigid lattice would give. The couplings are therefore averaged, and then add up to: Np +4.78, Pu +4.00 meV. In the model, parallel spins lie 6.6 meV per spin below this order, with the structure held.", "Cooled in UppASD, the model ends in another collinear order, 7.0 meV per spin below this order. That gain is 76.8% of the cooled state's energy. In that state the Np–Pu pairs at 4.52 Å that are opposed in this order have a mean cosine of +1.00, and the Pu–Pu pairs at 4.53 Å that are opposed in this order have a mean cosine of +1.00. That is for the averaged couplings. With those that were calculated, a small turn lowers this order's energy markedly, so a canted state or another order may lie lower.", "In a classical Monte Carlo (UppASD) the cooled state orders at 44 K, against 76 K in mean field. That state isn't the collinear order that was calculated. Couplings from small turns may not hold so far from the calculated order, so they suggest only that turning some spins would lower it. In one direction its order has next to no stiffness, since its layers or chains are hardly coupled or since couplings cancel, and a lone layer or chain of such spins never quite orders. So the Monte Carlo's figure is only an estimate: the temperature at which the order spreads across the finite sample that was simulated, or across one of its layers. Whether and where the real crystal orders would depend on its anisotropy and on quantum fluctuations, which are left out. The Curie–Weiss temperature is +60 K for these classical spins.", "In our tests this response put near neighbours' couplings up to about 4 meV too far in favour of the order that it started from. With couplings as weak as these, that can decide whether the order is stable, and raise its temperature and its magnons' energies and speeds.", "With the same couplings, quantum spins that all had one S would have mean-field and Curie–Weiss temperatures (S + 1)/S times as large as these classical ones. But the model's moments differ in size, and if the real spins do too, no such factor holds.", "The remaining notes are on the crystal's structure and ground state.", "In its magnetic order, a distortion strains the crystal by up to 0.2% and shifts atoms by up to 0.01 Å, which is averaged out in the structure that is given.", "The ground state's band edges weren't searched for again with spin–orbit coupling, so its gap with that may be too wide."]}, "run_times": {"this_property": ["r²SCAN single point (24 atoms, 18 k-points, spin-polarised, light settings): 2.0 min on 16 vCPUs (Intel Xeon).", "r²SCAN single point with exchange couplings (24 atoms, 48 k-points, spin-polarised): 59 min on 32 vCPUs (Intel Xeon).", "UppASD, classical Heisenberg Monte Carlo temperature scan with the model's ground state (6 spins and 270 couplings per cell, supercells of some thousands of spins): 41 s on 16 vCPUs (AMD EPYC).", "Together these used 32 vCPU-hours."]}}